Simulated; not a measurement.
{"formula": "BaSe3", "space_group": "P2_12_12", "property": "effective masses", "method": {"name": "r²SCAN+rVV10 without spin–orbit coupling or phonons, as the bare bands' conductivity masses, averaged over each edge's carriers at 300 K", "program": "The DFT code and BoltzTraP2 26.3.1"}, "notes": ["A carrier's mass is the harmonic mean over directions.", "The distance to the next band is the least at one k-point, among the states within 0.1 eV of the edge.", "Coordinates of k are in the reciprocal axes of the conventional cell."], "caution": "Some of these results are doubtful; see the notes after them.", "structure": {"cell": {"a": 8.625, "b": 10.476, "c": 5.327}, "sites": [["Ba", "2a", 0, 0, -0.0057], ["Ba", "2b", 0, 0.5, 0.0068], ["Se", "4c", 0.1711, 0.7814, 0.4207], ["Se", "4c", 0.2479, 0.7496, 0.9941], ["Se", "4c", 0.2421, 0.0021, 0.4829]], "relaxed_in": "r²SCAN+rVV10", "starting_structure": "a guess, made by putting other elements into another crystal's structure, and relaxing or resizing it with learned potentials"}, "values": {"electron_mass_mₑ": 0.32, "electron_masses_by_direction_mₑ": {"along b": 0.15, "along c": 0.47, "along a": 1.3}, "electron_density_of_states_mass_mₑ": 0.43, "effective_density_of_conduction_states_at_300_K_per_cm3": 7e+18, "conduction_bottom_at": "zone-boundary point k = (0, 0, 0.5)", "distance_to_the_next_conduction_band_eV": 0.35, "hole_mass_mₑ": 0.92, "hole_masses_by_direction_mₑ": {"along c": 0.49, "along b": 0.94, "along a": 5.9}, "hole_density_of_states_mass_mₑ": 3.0, "effective_density_of_valence_states_at_300_K_per_cm3": 1.3e+20, "valence_top_at": "near k = (0.2, 0.33, 0.5)", "distance_to_the_next_valence_band_eV": 0.0}, "ground_state": {"method": "r²SCAN+rVV10", "program": "dft", "energy_above_hull_meV_per_atom": 53, "magnetic_order": "none"}, "notes_on_the_results": {"notes": ["The gap of these bands, 0.67 eV, is well under HSE06's with spin–orbit coupling, 1.16, so a light band's mass is probably too light.", "The remaining notes are on the crystal's structure and ground state.", "The crystal lies 53 meV per atom above another structure of this formula, a measured one (COD 7221478) in space group P-42_1m.", "At its size, the gap in r²SCAN+rVV10 is typically 20 to 40% too narrow, by our tests, and can be under half the real one."], "on_the_method": {"known_error": "These bands' gap is far from HSE06's, which our tests don't cover, and a light band's mass can then be off by a factor of two or more."}}, "run_times": {"this_property": ["r²SCAN+rVV10 single point with band energies, 6 runs (16 atoms, 54 k-points): from 16 s (bands at 28 k-points) to 74 s (bands at 320 k-points) on 16 vCPUs (AMD EPYC), summing to 5.0 min.", "r²SCAN+rVV10 single point with band energies (16 atoms, 54 k-points, bands at 1 k-point): 24 s on 4 vCPUs (AMD EPYC).", "BoltzTraP2, band interpolation and Boltzmann transport (16 atoms, 7 bands, 667 irreducible k-points): 14 s on 4 vCPUs (AMD EPYC).", "Together these used 82 vCPU-minutes."]}}